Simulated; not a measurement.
{"formula": "BaB2Se4", "space_group": "Cc", "property": "point defect", "of": {"defect": "B on Se's site", "site": ["Se", "4a", 0.105, 0.2191, 0.5301]}, "method": {"name": "r²SCAN+rVV10 supercell at one k-point, searched from several starting structures in PBEsol, corrected for its size, and set against HSE06's band edges", "program": "VASP 6.6.1, with our DFT code for the band edges and the permittivity, and pydefect 0.10.1 for the correction"}, "notes": ["Charges from +3 to −3 were calculated, in a supercell of 56 atoms whose images lie 11.7 Å apart. There, at one mean-value k-point, away from Γ, VASP relaxed 27 defect structures with PBEsol, and then, with r²SCAN+rVV10, the best at each charge that the defect held. A relaxation stops, often at its first step in the second functional, once it is predicted to gain under 4 meV more in the first or 8 meV in the second, and that gain is counted. One that runs out of steps may have up to 50 meV left. The size correction (after Kumagai and Oba) uses a static permittivity of 9.0 to 10.7 by axis. Of three sites it is on the one that is lowest at a charge of −3, by 0.45 and 0.69 eV in PBEsol. Its other charges were started only there, and on another site its levels may differ. Of the four sites that Se has, only three were calculated.", "The remaining notes are on the crystal's structure and ground state.", "The gap in r²SCAN+rVV10 is typically 20 to 30% too narrow, by our tests."], "caution": "Some of these results are doubtful; see the notes after them.", "values": {"stable_charges": null, "transition_levels": null, "formation_energy_with_fermi_level_at_valence_band_top_eV": null, "formation_energy_with_fermi_level_in_mid_gap_eV": null}, "structure": {"cell": {"a": 6.927, "b": 16.517, "c": 6.38, "beta": 112.34}, "sites": [["Ba", "4a", 0, 0.1556, 0], ["B", "4a", 0.0821, 0.4798, 0.9101], ["B", "4a", 0.3109, 0.1352, 0.588], ["Se", "4a", 0.105, 0.2191, 0.5301], ["Se", "4a", 0.2712, 0.4854, 0.7311], ["Se", "4a", 0.3088, 0.0475, 0.7906], ["Se", "4a", 0.4904, 0.1399, 0.4133]], "relaxed_in": "r²SCAN+rVV10", "starting_structure": "a guess, made by putting other elements into another crystal's structure, and relaxing or resizing it with learned potentials"}, "ground_state": {"method": "r²SCAN+rVV10", "program": "our DFT code", "energy_above_hull_meV_per_atom": 0, "magnetic_order": "none"}, "notes_on_the_results": {"notes": ["The band edges are HSE06's, by our DFT code, 2.9 eV apart. Aligned by the mean electrostatic potential, HSE06's valence-band top lies 0.29 eV below r²SCAN+rVV10's, and its conduction-band bottom 0.24 eV above r²SCAN+rVV10's, whose gap is 2.39 eV with the supercell's settings. Unless it is said below, a deep level stays put while those edges move, so its depth changes by that edge's shift.", "The defect's levels aren't settled, since at a charge of +3, +1, −1 and −2 the whole cell rearranged. Started from the same rearrangement, the perfect supercell gains nothing that matters in PBEsol, so the rearrangement is the defect's own, and reaches too far for this cell.", "The study goes on without counting those runs of the defect, so none of the numbers below is settled. That leaves no calculated state at a charge of −2, though one there may be stable. It may lie far lower, so any formation energy below may be far too high, and any charge beyond those that were calculated is a guess. As the Fermi level rises through the gap, the defect's charge goes from +3 to +2, then +1, then 0, then −3. (+3/+2) lies 0.20 eV above the valence-band top and 2.73 eV below the conduction-band bottom. (+2/+1) lies 0.80 eV above the valence-band top and 2.13 eV below the conduction-band bottom. (+1/0) lies 1.92 eV above the valence-band top and 1.00 eV below the conduction-band bottom. (0/−3) isn't settled: at a charge of −2, a state that holds its hole may be missing. Whatever that state's energy, the charges −1 and −3 cross 1.95 eV above the valence-band top and 0.97 eV below the conduction-band bottom. The charge of 0 may not be stable at all, since the state at a charge of −2 may lie lower.", "At a charge of −3, it has 2 B at 1.58 Å, where Se had 1 B at 1.92 Å, and lies 0.3 Å off the site, and one B atom has moved 2.1 Å towards the defect's site. At a charge of 0, with one unpaired electron and 55% of the atoms' spin on one B, it has 1 B at 1.54 Å, where Se had 1 B at 1.92 Å, and lies 2.9 Å off the site, and one B atom has moved 0.9 Å off its site. At a charge of +1, it has 1 B at 1.51 Å, where Se had 1 B at 1.92 Å, and lies 2.9 Å off the site, and one B atom has moved 1.2 Å off its site. At a charge of +2, with one unpaired electron and 55% of the atoms' spin on two B, it has 1 B at 1.55 Å, where Se had 1 B at 1.92 Å, and lies 2.8 Å off the site, and one B atom has moved 1.2 Å off its site. At a charge of +3, it has 1 B at 1.58 Å and 1 Se at 1.89 Å, where Se had 1 B at 1.92 Å, and lies 2.6 Å off the site, and one Se atom has moved 1.1 Å off its site.", "Formation energy, not settled: 4.49 eV with the Fermi level in mid-gap (2.04 eV at the valence-band top and 2.77 eV at the conduction-band bottom), under the conditions of growth that favour the defect most, with chemical potentials, counted from the elements at 0 K, of −0.31 eV for B and −0.17 eV for Se, in equilibrium with solid BSe from our own calculations and solid Ba₇B₄Se₁₃ from the Materials Project. Under the conditions that favour it least, it costs 0.14 eV more.", "At a charge of 0 the defect can capture a hole from the valence-band top, which frees 1.92 eV. Its luminescence isn't settled, since its levels aren't, so these numbers are only for information. The atoms then move, by 11.7 amu^½ Å in mass-weighted distance, and give 0.88 eV to phonons, so the emission peaks at 1.05 eV. Of that relaxation, 0.11 eV is the correction for the cell's size, mostly for the ions' polarisation beyond it. The motion and its forces are only those within the cell. By the forces that set off that motion, the phonons' mean energy is 36 meV, and so the Huang–Rhys factor is 25. That makes the band 0.42 eV wide at half its height in the cold, and 0.54 eV at 300 K. The two states' parabolas cross 0.31 eV up, which is the classical barrier to capture without light. Any error in HSE06's gap passes into these energies.", "At a charge of +3, +1, −1 and −2 at least one starting structure didn't settle, or rearranged the whole cell, and is left out. That near the valence-band top, and at so high a charge, (+3/+2) may not lie in the gap at all, given the error of the correction for the cell's size.", "These further numbers aren't settled. States at a charge of +3, +1, −1 and −2 aren't counted, since the whole cell rearranged. If they are counted, then by r²SCAN+rVV10's own states, at +3, +2, +1, 0, −1, −2 and −3, (+2/+1) lies 0.40 eV above the valence-band top, (+1/−1) lies 0.96 eV below the conduction-band bottom, (−1/−2) lies 0.56 eV below the conduction-band bottom, (−2/−3) lies 0.30 eV below the conduction-band bottom and the uncounted state at a charge of +3 misses being stable by 0.01 eV. The formation energy in mid-gap is then 4.09 eV, under the conditions of growth that favour the defect most.", "No charge more positive than +3 was calculated, though it may reach one, so a level may be missing, and the formation energy too high. At a charge of 0, +1, +2 and +3 it has moved so far that it is really an interstitial beside a vacancy. Only the nearest neighbours are listed, so longer bonds may be left out."], "on_the_method": {"known_error": "This sort of defect wasn't checked systematically, but donors' levels deeper than 0.1 eV were 0.4 eV from measured ones on average, and anion vacancies' 0.6 eV; formation energies were 0.5 eV off for Schottky and Frenkel pairs, nearly all in halides, and a like calculation of neutral oxygen vacancies was 0.8 eV off."}}, "run_times": {"this_property": ["Our DFT code, r²SCAN single point, 2 runs (14 atoms): 16 s (32 k-points) and 33 s (120 k-points) on 4 vCPUs (AMD EPYC).", "Our DFT code, r²SCAN single point with band energies (14 atoms, 32 k-points, bands at 80 k-points): 21 s on 16 vCPUs (AMD EPYC).", "Our DFT code, r²SCAN single point with band energies, 2 runs (14 atoms, 32 k-points): 22 s (bands at 15 k-points) and 26 s (bands at 25 k-points) on 4 vCPUs (AMD EPYC).", "Our DFT code, HSE06 single point with band energies (14 atoms, 32 k-points, bands at 3 k-points): 2.9 min on 16 vCPUs (AMD EPYC).", "Our DFT code, r²SCAN single point with band energies (14 atoms, 60 k-points, bands at 4 k-points): 22 s on 4 vCPUs (AMD EPYC).", "Our DFT code, r²SCAN DFPT Γ-point phonons, permittivity and Born charges with their ground state (14 atoms, 48 k-points, further k-points of its own for the field's response): 75 s on 16 vCPUs (AMD EPYC).", "pydefect, finite-size charge corrections, 35 runs: 2 to 3 s each on 4 vCPUs, summing to 81 s.", "Its runs, timed or not, include those on the perfect crystal, and any on an element, but not those behind its hull of competing phases."]}}